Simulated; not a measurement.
{"material": "amorphous La₂Si₂O₇", "defect": "Ca in place of La", "method": "These results are calculated by density functional theory, in the hybrid HSE06 unless a key names another functional. The film is modelled by 6 periodic cells, with no surface, which were chosen from 8 for a low energy, a wide gap and few dangling bonds. First the learned potential PET-MAD-S 1.6 quenched them from the melt at about 70 K/ps, with springs to keep hot anions from pairing. r²SCAN then aged each by keeping whichever of over 100 local disturbances lowered it, and r²SCAN+rVV10 relaxed it to zero stress. Plain r²SCAN then relaxed its atoms once more. Each site is a random La atom of a cell. The film only relaxes about the defect, and isn't melted or annealed with it, so an impurity that was there during growth may be bonded otherwise. Our plane-wave PAW DFT code relaxed each charge at fixed volume and spin, first in r²SCAN (500 eV) from distorted starts and from the neighbouring charges' structures, and then in HSE06 (450 eV) from the best of those, at Γ. Spin–orbit coupling and zero-point motion are left out. Charged cells have Kumagai and Oba's correction, and vertical levels that of Gake et al., both in our own code, with the film's dielectric constants from perturbation theory in r²SCAN, at Γ in one to three of its cells.", "known_error": "In our tests, mostly on vacancies, H and main-group guests in oxides and nitrides, a site's thermodynamic level in HSE06 moved by 0.05 eV in VASP at the same structures (root mean square), by 0.2 in a cell four times as large, and by 0.2 with 60% more starts, which moved a mean of six sites by 0.1. Most hardly moved, and a few by 1 eV or more. Those starts moved HSE06's vertical levels by 0.4 eV, and formation energies in both HSE06 and r²SCAN by 0.2, apart from two sites in Si₃N₄. Where we compared them, HSE06's gaps of such cells lay from about 1.5 eV under measured ones (SiO₂ and AlN) to about 1 over (Nb₂O₅), so whether a level near an edge is in a real film's gap isn't settled.", "check_against_measurements": "In HSE06, eleven vertical levels in amorphous oxides were 0.9 eV from measured absorption, photoemission and detrapping energies (root mean square), which misses our bar of 0.6, though an absorption also has the attraction that these leave out. The error in a change was 1.2 eV, against 2.1 for predicting none. HSE06's thermodynamic levels in two silicate glasses failed against redox potentials in melts: under 80% of pairs were in order, and changes were worse than predicting none. A melt compensates each charge and these cells don't, and the errors follow the defect's charge, by about 1 eV for each unit.", "definitions": "A level is the Fermi level at which two relaxed charges are equal in energy, whatever barrier lies between them. A vertical level keeps the atoms of its first charge, and has no attraction between electron and hole. Each method's edges are its own highest filled and lowest empty levels of the same cell with nothing added. They can be tail states, and they and the film's own traps can lie on the miscoordinated atoms that a fast quench leaves. U is the level at which a charge gains an electron less that at which it loses one. It is given only at sites where every carrier is on or beside the defect, and the spin on the Ca changes in both steps with no bond between anions made or broken, so its mean needn't be the difference of the mean levels. A carrier counts as spread if under about half of it lies in a sphere of 15 atoms' volume. So small a cell can't hold a shallow, hydrogen-like state. A state with no unpaired electron is spin-restricted. Each method has its own state of each charge, which is the lowest that it found, except that one with a spread carrier has to be 0.7 eV lower to count, and one with a carrier trapped elsewhere 0.5 eV. Charges that weren't tried can be lower, as the film itself can trap further carriers. A bond is any contact within 0.45 Å of the covalent radii's sum that no third atom bridges at over 80°. Formation energies have the Fermi level at the method's own valence edge, and exchange atoms with fcc Ca and double hcp La. They leave out what the glass itself gained, where undoing the defect shows a gain. If the Ca held all the change, its formal valence would be the charge plus 3. An atom's spin or share is that in its Voronoi cell.", "charges_tried": ["0", "−1"], "site": "4 of 6", "place_angstrom": [11.24, 1.86, 6.17], "bonds_of_the_La_that_was_there_in_r2scan": "O at 2.34, O at 2.41, O at 2.42, O at 2.50, O at 2.54, O at 2.62, O at 2.97, O at 3.10 Å", "the_host_cells_atoms_by_number_of_bonds_in_r2scan": {"La": {"7": 9, "8": 11}, "O": {"2": 6, "3": 37, "4": 27}, "Si": {"4": 20}}, "structure_before_relaxing_made_from_the_r2scan_host": {"lattice_angstrom": [[11.594, 0.433, 0.045], [0.423, 11.785, 0.27], [0.039, 0.266, 11.547]], "positions_angstrom": {"La1": [11.69, 1.93, 10.13], "La2": [5.4, 6.69, 3.81], "La3": [5.54, 3.78, 9.03], "La4": [1.68, 7.11, 2.46], "La5": [2.42, 5.55, 10.55], "La6": [10.77, 10.12, 4.49], "La7": [8.14, 5.8, 6.64], "La8": [7.86, 1.91, 0.59], "La9": [6.94, 9.87, 1.71], "La10": [2.31, 8.51, 5.87], "La11": [8.22, 9.17, 9.61], "La12": [11.23, 7.42, 8.13], "La13": [4.3, 11.31, -0.35], "La14": [8.88, 5.69, 10.52], "La15": [5.72, 9.76, 6.34], "La16": [9.52, 6.13, 2.95], "La17": [7.69, 0.69, 6.08], "La18": [2.5, 3.75, 3.77], "La19": [3.79, 1.37, 6.9], "O20": [11.83, 5.57, 4.06], "O21": [1.17, 5.06, 8.59], "O22": [5.04, 6.18, 0.65], "O23": [7.42, 1.89, 9.53], "O24": [5.51, 12.78, 9.32], "O25": [6.96, 2.61, 4.5], "O26": [6.04, 2.8, 6.89], "O27": [5.96, 5.86, 8.06], "O28": [0.39, 9.15, 11.38], "O29": [3.55, 8.46, 3.29], "O30": [6.94, 7.68, 5.48], "O31": [5.33, 1.5, 0.43], "O32": [8.02, 8.3, 3.1], "O33": [1.81, 0.94, 11.66], "O34": [9.4, 1.95, 4.73], "O35": [0.67, 3.67, 10.91], "O36": [2.05, 1.39, 5.09], "O37": [5.17, 3.83, 1.8], "O38": [0.91, 8.43, 4.11], "O39": [6.08, 4.99, 5.26], "O40": [8.93, 7.01, 8.53], "O41": [1.37, 4.0, 6.07], "O42": [10.89, 7.77, 1.8], "O43": [10.59, 5.49, 6.58], "O44": [0.71, 11.15, 8.43], "O45": [10.34, 11.55, 6.72], "O46": [8.82, 4.54, 4.57], "O47": [3.11, 2.29, 1.72], "O48": [8.54, 3.02, 2.39], "O49": [0.53, 2.5, 1.81], "O50": [6.31, 8.57, 8.31], "O51": [4.29, 7.69, 7.0], "O52": [1.46, 4.9, 1.29], "O53": [5.73, 9.53, 3.85], "O54": [9.49, 2.04, 7.83], "O55": [4.49, 10.74, 1.95], "O56": [4.0, 3.8, 10.99], "O57": [3.32, 5.77, 3.69], "O58": [3.26, 3.56, 8.01], "O59": [9.45, 9.68, 0.51], "O60": [6.91, 4.52, 11.41], "O61": [11.02, 10.83, 2.35], "O62": [8.01, 4.22, 8.55], "O63": [0.96, 11.17, 5.2], "O64": [8.16, 10.04, 5.28], "O65": [7.0, 11.34, 10.95], "O66": [2.44, 0.51, 9.03], "O67": [9.53, 3.19, 10.31], "O68": [7.12, 7.39, 10.9], "O69": [3.52, 10.73, 4.56], "O70": [10.12, 7.74, 10.82], "O71": [5.87, 11.94, 6.24], "O72": [5.31, 8.88, 0.04], "O73": [7.66, 11.35, 8.43], "O74": [1.63, 0.33, 2.7], "O75": [1.45, 7.59, 9.46], "O76": [4.32, 2.97, 4.97], "O77": [2.56, 7.76, 11.76], "O78": [3.18, 10.48, 7.41], "O79": [0.26, 9.03, 6.87], "O80": [9.88, 0.77, 11.46], "O81": [1.09, 6.57, 6.18], "O82": [2.54, 9.91, 10.04], "O83": [10.27, 9.83, 8.85], "O84": [8.49, 11.58, 1.96], "O85": [7.05, 5.7, 2.22], "O86": [4.61, 7.21, 9.77], "O87": [10.37, 4.9, 1.03], "O88": [0.79, 2.45, 7.99], "O89": [9.53, 7.72, 5.08], "Si90": [0.27, 3.86, 0.87], "Si91": [10.62, 8.49, 0.39], "Si92": [7.01, 12.23, 9.6], "Si93": [9.93, 11.14, 1.26], "Si94": [1.67, 3.8, 7.73], "Si95": [8.14, 8.49, 4.73], "Si96": [11.13, 10.62, 7.77], "Si97": [1.75, 8.6, 10.66], "Si98": [2.35, 10.9, 8.71], "Si99": [4.25, 9.9, 3.3], "Si100": [8.48, 3.08, 3.99], "Si101": [5.8, 3.42, 5.39], "Si102": [5.27, 7.3, 8.23], "Si103": [6.13, 5.0, 1.11], "Si104": [5.52, 7.63, 11.11], "Si105": [1.83, 0.02, 4.26], "Si106": [8.7, 2.83, 8.96], "Si107": [11.91, 5.7, 5.68], "Si108": [1.73, 1.4, 1.53], "Si109": [4.41, 2.76, 0.8], "Ca110": [11.24, 1.86, 6.17]}}, "gap_in_hse06_ev": 5.71, "gap_in_r2scan_ev": 4.49, "levels": [{"charges": "0/−1", "above_valence_edge_in_hse06_ev": 1.32, "below_conduction_edge_in_hse06_ev": 4.39, "above_valence_edge_in_r2scan_ev": 0.6, "notes_on_hse06": ["Here a carrier lies mainly on the film's atoms beyond the defect's first neighbours at charge 0, in a trap that the film has anyway or that the defect made."]}], "states_in_hse06": [{"charge": "0", "unpaired_electrons": 1, "carriers": "some trapped elsewhere in the film", "lowest_of_the_charges_tried_at_fermi_levels": "below 1.32 eV", "formation_energy_in_r2scan_ev": 3.14, "bonds_of_the_added_Ca": "O at 2.28, O at 2.34, O at 2.35, O at 2.45, O at 2.53 Å", "atoms_with_most_spin": [{"atom": "O38", "spin": 0.7, "from_the_added_atom_angstrom": 5.6, "bonds": "La at 2.31, La at 2.36, La at 2.37 Å"}, {"atom": "O81", "spin": 0.27, "from_the_added_atom_angstrom": 5.5, "bonds": "Si at 1.63, La at 2.38, La at 2.53 Å"}], "other_minima": [{"uncorrected_energy_over_this_in_hse06_ev": 0.93, "unpaired_electrons": 1}, {"uncorrected_energy_over_this_in_hse06_ev": 1.04, "unpaired_electrons": 1, "carriers": "on or beside the defect"}], "unpaired_electrons_tried_in_either_method": [1], "starts": {"HSE06": 3, "r²SCAN": 9}, "largest_force_ev_per_angstrom": 0.041, "relaxed_positions_of_atoms_that_moved_over_0.15_angstrom": {"La6": [10.69, 10.14, 4.62], "La10": [2.36, 8.69, 5.87], "La17": [7.77, 0.82, 6.22], "O29": [3.15, 8.7, 3.36], "O36": [1.9, 1.34, 5.22], "O38": [0.69, 8.05, 4.34], "O53": [5.57, 9.29, 3.82], "O61": [10.93, 10.76, 2.48], "O63": [1.14, 10.81, 5.07], "O69": [3.68, 10.93, 4.57], "O81": [1.09, 6.69, 6.01]}}, {"charge": "−1", "unpaired_electrons": 0, "lowest_of_the_charges_tried_at_fermi_levels": "above 1.32 eV", "formation_energy_in_r2scan_ev": 3.73, "correction_included_in_hse06_ev": 0.27, "bonds_of_the_added_Ca": "O at 2.29, O at 2.38, O at 2.39, O at 2.42, O at 2.51, O at 2.68 Å", "unpaired_electrons_tried_in_either_method": [0], "starts": {"HSE06": 1, "r²SCAN": 7}, "largest_force_ev_per_angstrom": 0.032, "relaxed_positions_of_atoms_that_moved_over_0.15_angstrom": {"Ca110": [11.21, 1.73, 6.27]}}]}